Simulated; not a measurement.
{"formula": "CdSnBrCl3", "space_group": "Cmcm", "property": "refractive index and optical absorption", "method": {"name": "r²SCAN+rVV10 by independent particles, moved to HSE06's gap, without excitons, local fields, phonons or spin–orbit coupling", "program": "dft", "known_error": "In our tests on 54 crystals with direct gaps over 1.2 eV, it missed the refractive index measured below the gap by 3% on average, while Abbe numbers were about a quarter too high, and absorption near the edge was often only half the measured."}, "notes": ["Local fields would lower the index and the absorption most for light polarised perpendicular to its layers. In our tests on four layered semiconductors, that index less the one within the layers was 0.2 to 0.6 too high, so a large birefringence may be half the real one, and a small one many times too small or of the wrong sign.", "The onsets share the error of HSE06's gap. In our tests on 31 oxides and halides of Zn, Cd, Ga, In, Ge, Sn or Sb, HSE06's gap was nearly always narrower than the measured one, by 0.55 eV on average.", "Coordinates of k are in the reciprocal axes of the conventional cell.", "The remaining notes are on the crystal's structure and ground state.", "The gap of a halide in r²SCAN+rVV10 is typically 25 to 35% too narrow, by our tests."], "caution": "Some of these results are doubtful; see the notes after them.", "values": {"refractive_index_at_long_wavelengths": 2.08, "electronic_permittivity": 4.34, "refractive_index_at_589_nm": 2.18, "refractive_index_at_589_nm_by_polarisation": {"along a": 2.16, "along b": 2.11, "along c": 2.28}, "birefringence_at_long_wavelengths": 0.1, "birefringence_at_589_nm": 0.171, "abbe_number": 13, "onset_of_direct_absorption_at_1_per_μm_eV": 3.3, "onset_above_band_gap_eV": 0.04, "onset_of_direct_absorption_at_10_per_μm_eV": 3.38, "direct_absorption_at_589_nm_per_μm": 0, "efficiency_of_an_ideal_solar_cell_0.5_μm_thick_by_direct_absorption_percent": 2.2}, "structure": {"cell": {"a": 4.064, "b": 13.92, "c": 11.875}, "sites": [["Cd", "4c", 0, 0.3346, 0.25], ["Sn", "4a", 0, 0, 0], ["Br", "4c", 0, 0.711, 0.25], ["Cl", "4c", 0, 0.9795, 0.25], ["Cl", "8f", 0, 0.3627, 0.033]], "relaxed_in": "r²SCAN+rVV10", "starting_structure": "a calculated one from the Alexandria database"}, "ground_state": {"method": "r²SCAN+rVV10", "program": "dft", "energy_above_hull_meV_per_atom": 90, "magnetic_order": "none"}, "notes_on_the_results": {"notes": ["Every transition is moved up by 0.59 eV, which makes the least direct gap 3.30 eV, as in HSE06. The band gap in HSE06 is 3.25 eV, and without phonons nothing is absorbed between the two.", "The transition across r²SCAN+rVV10's least direct gap, at a point near k = (0.35, 0, 0), is allowed: its Kane energy 2|p|²/m is 1.77 eV, as a mean over polarisations (0.00 along a, 0.00 along b and 5.3 along c).", "Some polarisation reaches 1 per μm at 3.30 eV, and at 4.05 eV all of them do, a spread of 0.75 eV. By axis, it is first reached at 4.05 eV along a, 3.85 eV along b and 3.30 eV along c.", "Up to 10 eV, the mean ε₂, smoothed by 0.1 eV, has peaks of 2.7 at 3.5 eV, 6.1 at 5.9 eV and 4.5 at 7.7 eV.", "Spin–orbit coupling, which is left out, narrows the least direct gap by 0.07 eV, and may move the onsets by as much.", "The remaining notes are on the crystal's structure and ground state.", "The crystal's relaxation moved far from the starting structure."]}, "run_times": {"this_property": ["HSE06 single point with band energies (12 atoms, 48 k-points, bands at 4 k-points): 13 s on 16 vCPUs (AMD EPYC).", "r²SCAN+rVV10 single point with independent-particle optics (12 atoms, 81 k-points, 122 bands, k·p interpolation between the k-points): 34 s on 4 vCPUs (AMD EPYC).", "r²SCAN+rVV10 single point with independent-particle optics (12 atoms, 81 k-points, 1 k-point for the optics, 26 empty bands): 17 s on 4 vCPUs (AMD EPYC).", "Together these used 6.9 vCPU-minutes."]}}